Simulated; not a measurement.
{"formula": "Sc2MgZn16", "space_group": "R3m", "property": "relaxed structure and formation energy", "method": {"name": "r²SCAN", "program": "dft", "known_error": "On alloys and other crystals with few anions or none in our tests, it missed measured formation enthalpies by 0.05 eV per atom and volumes by 1.5% on average. Its competing phases and elements may have used any of our builds. Put on one zero, their energies agreed within 0.13 meV per atom in nine of ten, but about one magnetic run in fifty ended in another state."}, "notes": ["A learned potential took the relaxation's first steps, and DFT finished it. No distortion of lower symmetry was looked for, except any that an order of spins or orbitals brings, so the crystal may be unstable against one.", "The hull is built from a list of measured and predicted phases of these elements, in the same method. Most of those were relaxed by a learned potential and then loosely by DFT, which in a few left the potential's cell as it was.", "In our tests the cohesive energies of 22 transition metals missed by 0.4 eV per atom on average, and a compound carries its elements' errors in proportion.", "The states at the Fermi level are averaged over about 0.1 eV.", "A label such as Sc1 counts that element's sites, in the structure's order.", "The formation energy is relative to hcp Sc (ferromagnetic in r²SCAN, unlike the real metal; the moments lower that metal by about 40 meV per Sc atom), hcp Mg and hcp Zn.", "Our list of phases has no other structure of this formula, so none was compared."], "structure": {"cell": {"a": 8.792, "c": 12.922}, "sites": [["Sc", "3a", 0, 0, 0], ["Sc", "3a", 0, 0, 0.3225], ["Mg", "3a", 0, 0, 0.5686], ["Zn", "3a", 0, 0, 0.7764], ["Zn", "9b", 0.1615, 0.8385, 0.1464], ["Zn", "9b", 0.1684, 0.8316, 0.4946], ["Zn", "9b", 0.1732, 0.8268, 0.842], ["Zn", "18c", 0.0002, 0.3039, 0.6615]], "relaxed_in": "r²SCAN", "before_relaxation": {"source": "a calculated one from the Alexandria database", "space_group": "R3m", "cell": {"a": 8.908, "c": 13.116}, "sites": [["Sc", "3a", 0, 0, 0], ["Sc", "3a", 0, 0, 0.3215], ["Mg", "3a", 0, 0, 0.5682], ["Zn", "3a", 0, 0, 0.7766], ["Zn", "9b", 0.1616, 0.8384, 0.1449], ["Zn", "9b", 0.168, 0.832, 0.4939], ["Zn", "9b", 0.1741, 0.8259, 0.8419], ["Zn", "18c", 0.0001, 0.3043, 0.6608]]}}, "values": {"formation_energy_eV_per_atom": -0.209, "energy_above_hull_meV_per_atom": 14, "cohesive_energy_eV_per_atom": 1.96, "band_gap_eV": 0.0, "states_at_fermi_level_per_eV_per_atom": 0.25, "unenhanced_sommerfeld_coefficient_mJ_per_K2_per_mol_of_atoms": 0.59, "density_g_per_cm3": 6.68, "volume_Å3_per_atom": 15.18, "magnetic_order": "none", "dimensions_of_bonding": 3, "is_polar": true, "nearest_neighbours_Å": {"Zn–Zn": 2.48, "Mg–Zn": 2.69, "Sc–Zn": 2.89}, "neighbours": {"Sc1": "19 Zn at 2.89 to 3.35 Å", "Sc2": "18 Zn at 3.07 to 3.40 Å and 1 Mg at 3.18 Å", "Mg": "13 Zn at 2.69 to 2.93 Å and 1 Sc at 3.18 Å", "Zn1": "12 Zn (3 at 2.60, 3 at 2.77 and 6 at 3.06 Å), 1 Mg at 2.69 Å and 1 Sc at 2.89 Å", "Zn2": "8 Zn at 2.48 to 2.72 Å, 1 Mg at 2.86 Å and 3 Sc (1 at 3.10, 1 at 3.31 and 1 at 3.35 Å) [distorted icosahedron]", "Zn3": "9 Zn at 2.54 to 2.60 Å, 1 Mg at 2.74 Å and 2 Sc at 3.35 and 3.40 Å [icosahedron]", "Zn4": "9 Zn at 2.48 to 2.77 Å and 3 Sc (1 at 3.09, 1 at 3.33 and 1 at 3.34 Å) [distorted icosahedron]", "Zn5": "9 Zn (8 at 2.54 to 2.72 and 1 at 3.06 Å), 1 Mg at 2.93 Å and 2 Sc at 3.07 Å"}, "lowest_mixture_of_other_formulas": [{"formula": "Sc2Zn17", "space_group": "R-3m", "share_of_atoms": 0.471, "formation_energy_eV_per_atom": -0.212, "structure_is_by_analogy": true}, {"formula": "Sc3Zn17", "space_group": "Im-3", "share_of_atoms": 0.371, "formation_energy_eV_per_atom": -0.263, "structure_is_from": "the Materials Project"}, {"formula": "MgZn2", "space_group": "P6_3/mmc", "share_of_atoms": 0.158, "formation_energy_eV_per_atom": -0.165, "structure_is_from": "the Materials Project"}], "energy_above_that_mixture_meV_per_atom": 14}, "notes_on_the_results": {"notes": ["No lower state came from starting with parallel or opposed spins."]}, "run_times": {"relaxation_and_ground_state": ["The learned potential PET-MAD, first guess at the structure, which DFT may not use (19 atoms): 19 s on 4 vCPUs (AMD EPYC).", "r²SCAN single point, 3 runs (19 atoms): from 12 s (112 k-points, light settings) to 14 s (32 k-points, spin-polarised) on 4 vCPUs (AMD EPYC), summing to 39 s.", "r²SCAN single point, 9 runs: from 10 s (19 atoms, 400 k-points) to 65 s (38 atoms, 56 k-points, spin-polarised, light settings) on 16 vCPUs, summing to 3.7 min.", "r²SCAN relaxation (19 atoms, 175 k-points, 5 steps): 19 s on 16 vCPUs (Intel Xeon).", "r²SCAN single point with band energies (19 atoms, 175 k-points, bands at 98 k-points): 30 s on 16 vCPUs (Intel Xeon).", "Together these used 76 vCPU-minutes."]}}